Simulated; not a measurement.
{"formula": "Er12Re5C15", "space_group": "P-62m", "property": "plasma frequency and Fermi velocity", "method": {"name": "r²SCAN", "program": "Our DFT code and BoltzTraP2 26.3.1", "known_error": "In our tests on 28 metals, its plasma frequencies missed the measured ones by 13% in the median and were mostly too high, most of all in the magnets Fe and FeSn, at 1.7 and 2.6 times the measured."}, "notes": ["BoltzTraP2 interpolated the bands from 56 irreducible k-points. The sums over the Fermi surface are at 300 K, without spin–orbit coupling. The plasma frequency is Drude's, unscreened. All electrons are taken to have one mean free path λ, which isn't calculated. Correlations that make electrons heavier are left out.", "These are the figures of the magnetic order that is given, and can change much with that order.", "The remaining notes are on the crystal's structure and ground state.", "Er is calculated as trivalent, with its 4f electrons held in the core, so their moment and levels are left out. Its PAW file is pslibrary's, regenerated with an added f projector that was set by agreement with VASP.", "The ground state's values with spin–orbit coupling are our DFT code's without it, plus the changes that VASP finds in r²SCAN, since our DFT code can't add it with our PAW files that hold 4f electrons in the core."], "caution": "The crystal's structure or ground state is in some doubt; see the notes after the results.", "structure": {"cell": {"a": 10.626, "c": 5.017}, "sites": [["Er", "3f", 0.2061, 0, 0], ["Er", "3f", 0.5724, 0, 0], ["Er", "6k", 0.1865, 0.4558, 0.5], ["Re", "2c", "1/3", "2/3", 0], ["Re", "3g", 0.8461, 0, 0.5], ["C", "3g", 0.215, 0, 0.5], ["C", "3g", 0.5384, 0, 0.5], ["C", "3g", 0.6657, 0, 0.5], ["C", "6j", 0.1896, 0.4678, 0]], "relaxed_in": "r²SCAN", "starting_structure": "a calculated one from the Materials Project"}, "values": {"plasma_frequency_eV": 1.56, "rms_fermi_velocity_1e5_m_per_s": 2.7, "resistivity_times_mean_free_path_1e-16_ohm_m2": 58.8, "lowest_plasma_frequency_eV": 1.37, "highest_plasma_frequency_eV": 1.65, "resistivity_times_mean_free_path_along_best_axis_1e-16_ohm_m2": 55.5, "resistivity_times_mean_free_path_along_worst_axis_1e-16_ohm_m2": 66.6, "spin_polarisation_of_current_percent": 23}, "ground_state": {"method": "r²SCAN", "program": "our DFT code", "energy_above_hull_meV_per_atom": 31, "magnetic_order_without_4f_moments": "ferromagnetic", "kind_of_order_is_decided_in_this_method": false}, "notes_on_the_results": {"notes": ["The plasma frequency is 1.65 eV in the ab plane and 1.37 along c, with a root mean square of 1.56.", "The resistivity times λ is 55.5 × 10⁻¹⁶ Ω m² in the ab plane and 66.6 along c, with a harmonic mean of 58.8.", "The mean plasma frequency is 1.23 eV for the majority spin and 0.97 eV for the minority spin, which add in squares. In these sums the two spins have 0.15 and 0.05 states per eV and atom, with root-mean-square velocities of 2.45 and 3.37 × 10⁵ m/s. With one relaxation time, the current's spin polarisation is 23%, in favour of the majority spin.", "The remaining notes are on the crystal's structure and ground state.", "The magnetic order is undecided, since no order with opposed spins was tried. DFT often gives a metal weak moments, outside its 4f shells, that the real one lacks, so this one's may not be real. In the real crystal, ordered 4f spins can induce such weak moments, and set their order."]}, "run_times": {"this_property": ["Our DFT code, r²SCAN single point with band energies, 3 runs (32 atoms, 250 k-points, spin-polarised): from 85 s (bands at 25 k-points) to 7.0 min (bands at 320 k-points) on 16 vCPUs (AMD EPYC), summing to 10 min.", "BoltzTraP2, band interpolation and Boltzmann transport, 2 runs (32 atoms, 12 bands): 3 s (25 irreducible k-points) and 3 s (56 irreducible k-points) on 4 vCPUs (AMD EPYC).", "Together these used 2.7 vCPU-hours."]}}